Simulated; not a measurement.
{"formula": "Cs3Rb2KH6", "space_group": "C2/m", "property": "spin–orbit splittings at the band edges", "method": {"name": "r²SCAN with spin–orbit coupling", "program": "dft", "known_error": "In our tests on 11 semiconductors with no atom heavier than tellurium, r²SCAN's split-off energies were typically 5% under the measured ones (in Carrier and Wei, arXiv:cond-mat/0403409), while its gaps are usually too narrow, and its spin splittings have had only one test against measurement (Sakano et al., arXiv:1205.3005)."}, "notes": ["The bands, and so the gap, were made self-consistent with spin–orbit coupling, with no atom moved.", "The crystal has an inversion, which with time reversal keeps every level twofold, so no band's spins are split.", "Coordinates of k are in the reciprocal axes of the conventional cell.", "The remaining notes are on the crystal's structure and ground state.", "The gap in r²SCAN+rVV10 is typically 20 to 30% too narrow, by our tests."], "values": {"r²SCAN_gap_without_the_coupling_eV": 2.83, "r²SCAN_gap_with_the_coupling_eV": 2.83, "valence_top_at": "Γ", "conduction_bottom_at": "zone-boundary point k = (1, 0, 0)", "valence_spin_splitting_meV": 0, "valence_spin_splitting_coefficient_α_eV_Å": 0, "conduction_spin_splitting_meV": 0, "conduction_spin_splitting_coefficient_α_eV_Å": 0}, "structure": {"cell": {"a": 18.746, "b": 4.261, "c": 8.625, "beta": 104.19}, "sites": [["Cs", "2a", 0, 0, 0], ["Cs", "4i", 0.3329, 0, 0.6646], ["Rb", "4i", 0.3346, 0, 0.1691], ["K", "2c", 0, 0, 0.5], ["H", "4i", 0.1586, 0, 0.5894], ["H", "4i", 0.17, 0, 0.0749], ["H", "4i", 0.4975, 0, 0.2685]], "relaxed_in": "r²SCAN+rVV10", "starting_structure": "a calculated one from the Alexandria database"}, "ground_state": {"method": "r²SCAN+rVV10", "program": "dft", "energy_above_hull_meV_per_atom": 13, "magnetic_order": "none"}, "notes_on_the_results": {"notes": ["Without the coupling, neither edge is a threefold level that lies clear of the other bands, so no split-off energy is given."]}, "run_times": {"this_property": ["r²SCAN single point, 2 runs (12 atoms): 7 s (36 k-points) and 14 s (135 k-points) on 4 vCPUs.", "r²SCAN single point with band energies (12 atoms, 36 k-points, bands at 64 k-points): 7 s on 16 vCPUs (Intel Xeon).", "r²SCAN single point with band energies (12 atoms, 36 k-points, bands at 33 k-points): 10 s on 4 vCPUs (AMD EPYC).", "r²SCAN+SOC single point with band energies (12 atoms, 36 k-points, with a search for the band edges over many further k-points): 8 s on 16 vCPUs (Intel Xeon).", "Together these used 6.1 vCPU-minutes."]}}